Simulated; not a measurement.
{"subject": "Diffusion of one O adatom on Ir(111)", "series": ["Adatoms on Ir(111), in which the adatom changes", "O adatoms on metals' close-packed faces, in which the substrate's metal changes"], "substrate": "The cell has Ir₆₄ and one adatom, in 10.84 × 10.84 Å at 60°, and is 22.1 Å high. It was cut from the fcc crystal (a = 3.834 Å in r²SCAN+rVV10), with close-packed rows along x, and its lowest 32 atoms are held. The clean slab was relaxed in each semilocal method, also from one random shake, which found nothing lower by over 0.02 eV. No other reconstruction was tried, whatever the real face does.", "method": {"r²SCAN+rVV10": "Plane-wave PAW in the DFT code, with a cutoff of 570 eV (the middle of a smooth one), 3 × 3 k-points centred on Γ, Gaussian smearing of 0.15 eV extrapolated to zero, and a dipole correction. Sites and saddles were run without spin, unless a test of each found a lower magnetic state. Each site and saddle is converged to 0.03 eV/Å on DFT's own forces, and each saddle's DFT curvature along its path is negative or nearly zero, unless a doubt says otherwise. Forces had an SCF tolerance of 1e-6 eV an atom, which is looser than the default. Each energy had the default, and the program's search for lower electronic states.", "PBEsol": "Converged in the same way at its own lattice constant (-0.1%), with a cutoff of 510 eV. Its points began at r²SCAN+rVV10's, and it had no search of its own for other sites or paths.", "RPBE": "Converged in the same way at its own lattice constant (+1.4%), with a cutoff of 510 eV. Its points began at r²SCAN+rVV10's, and it had no search of its own for other sites or paths.", "search": "The learned potential PET-MAD-S v1.6.0, corrected to this case's 10 r²SCAN+rVV10 points, proposed the structures. From 6 unlike places it found 3 sites and traced 2 paths between sites. Exchange with the surface's atoms isn't covered. Every energy here is DFT's, but which sites a saddle joins, and the stability of each point in other directions, rest on that corrected potential.", "left_out": "The energies have no zero-point or thermal part, and no spin–orbit coupling. The cell is neutral, and the surface has no defects but those named."}, "known_errors": ["Against 87 measured barriers on flat faces, mostly of metals, r²SCAN+rVV10's median error is 26% (0.08 eV), more often too high than too low, which misses our mark of 20%. Between cases that share an adatom or a substrate and differ by over 0.1 eV, it has the right order in 169 of 186 pairs, with a mean error of 47% of the mean difference. The measurements have errors too, and those of different laboratories sometimes differ severalfold. On the 67 that all three have, the median errors are 25% in r²SCAN+rVV10, 26% in PBEsol and 19% in RPBE.", "Against 26 measured adsorption energies of metal atoms, nearly all on metals, r²SCAN+rVV10's median error is 26% (0.53 eV; always guessing the measured median gives 15%), and it binds too strongly in 21. That misses our mark of 10%.", "A harder search from other starts, begun on another potential, was made for 24 random cases of this sort. It changed none of 31 barriers by over 0.03 eV, and 2 more had a value in only one of the searches. Rearranged structures are only met by chance, and it met one over 0.1 eV below the usual search's lowest in 1 of those cases. In one its lowest site was 1.6 eV (20%) higher.", "In 15 random cases on flat metals, two more layers with a finer k-mesh and more vacuum changed barriers by a mean of 0.01 eV (2% of their mean size) and at most 0.03 eV, and adsorption energies by a mean of 0.04 eV (1% or less of their mean size) and at most 0.14 eV. In 1 case the larger cell gave no barrier. In one more the two cells' lowest sites were unlike structures, 2.8 eV apart.", "In 11 random cases on flat metals, a wider cell changed barriers by a mean of 0.01 eV (3% of their mean size) and at most 0.07 eV, and adsorption energies by a mean of 0.04 eV (1% of their mean size) and at most 0.11 eV. In one more the two cells' lowest sites were unlike structures, 1.1 eV apart."], "meanings": "An adsorption energy is from the clean slab and the free atom, and is negative where the atom binds. A barrier for hopping is the highest saddle on the lowest route that was found from the adatom's lowest site to a copy of it, less that site's energy. A structure counts as rearranged, and not as a site, if an atom of the slab has left its place, or if the adatom lies over 2 Å below where it would touch the slab from above (by covalent radii).", "energies_eV": {"barrier for hopping, in the easiest direction": {"r²SCAN+rVV10": 0.584, "PBEsol": 0.541, "RPBE": 0.464}, "adsorption energy": {"r²SCAN+rVV10": -4.705, "PBEsol": -5.261, "RPBE": -4.295}}, "agreement_between_methods": ["The barrier for hopping spans 0.120 eV among these 3 methods, or 23% of their mean size.", "The adsorption energy spans 0.966 eV among these 3 methods, or 20% of their mean size.", "They agree on the sign of each energy that more than one of them gives."], "rates_per_second": {"about": "At 25, 100, 250 and 400 °C, for crossing one copy of that saddle from the site that its barrier counts from, by transition-state theory with no tunnelling or recrossing. Every method takes r²SCAN+rVV10's prefactors, which treat the adatom alone, on a held slab, as a quantum harmonic oscillator. The prefactors haven't been checked against measurements, and an error of 0.1 eV in a barrier changes a rate 49-fold at 25 °C and 5.6-fold at 400 °C.", "hopping, in the easiest direction": {"prefactor": "1.1e13, 1.0e13, 1.0e13, 1.0e13 (from vibrations of 10.9, 10.9 and 15.3 THz at the site, and 11.0 and 16.5 THz across the saddle)", "r²SCAN+rVV10": "1.4e3, 1.4e5, 2.4e7, 4.3e8", "PBEsol": "7.7e3, 5.2e5, 6.3e7, 9.0e8", "RPBE": "1.5e5, 5.7e6, 3.5e8, 3.4e9", "fastest_over_slowest": "1.1e2, 42, 14, 7.9"}}, "routes_in_r²SCAN+rVV10": {"barrier for hopping, in the easiest direction": "Routes of this height span the whole plane. On the corrected potential one of them has 2 moves, of 1.6 and 1.6 Å, and advances by (-1.4, -2.4) Å."}, "sites_and_saddles_in_r²SCAN+rVV10": {"lowest site": {"place": "an fcc hollow (above no atom of the second layer)", "nearest_neighbours_A": "3 Ir at 2.04", "height_over_the_clean_slab's_outermost_atom_A": 1.33, "most_displaced_atom_of_the_slab": "Ir, by 0.08 Å", "adatom's_Bader_charge_e": -0.81, "adatom's_Hirshfeld_moment_muB": 0.0, "change_in_the_work_function_eV": 0.07, "atoms_around_the_adatom_A": "O 0.00 0.00 0.00; Ir 0.00 1.60 -1.26; Ir -1.39 -0.80 -1.26; Ir 1.39 -0.80 -1.26; Ir -2.76 1.59 -1.33; Ir 2.76 1.59 -1.33; Ir 0.00 -3.18 -1.33; Ir -1.35 0.78 -3.51; Ir 1.35 0.78 -3.51; Ir 0.00 -1.56 -3.51"}, "saddle of the hop": {"energy_over_the_lowest_site_eV": 0.584, "place": "a bridge", "nearest_neighbours_A": "2 Ir at 1.96", "height_over_the_clean_slab's_outermost_atom_A": 1.49, "most_displaced_atom_of_the_slab": "Ir, by 0.10 Å", "adatom's_Bader_charge_e": -0.77, "adatom's_Hirshfeld_moment_muB": 0.0, "change_in_the_work_function_eV": 0.13, "adatom's_rough_share_of_the_motion_along_the_path": 0.95, "atoms_around_the_adatom_A": "O 0.00 0.00 0.00; Ir 0.60 -1.23 -1.40; Ir -0.77 1.14 -1.39; Ir 2.00 1.15 -1.50; Ir -2.17 -1.25 -1.51; Ir 0.60 0.35 -3.68; Ir 3.33 -1.22 -1.50; Ir 0.61 3.50 -1.49; Ir -0.76 -3.59 -1.49; Ir -3.49 1.14 -1.49"}, "other site 1": {"energy_over_the_lowest_site_eV": 0.176, "place": "an hcp hollow (above an atom of the second layer)", "nearest_neighbours_A": "3 Ir at 2.03", "height_over_the_clean_slab's_outermost_atom_A": 1.31, "most_displaced_atom_of_the_slab": "Ir, by 0.08 Å", "adatom's_Bader_charge_e": -0.81, "adatom's_Hirshfeld_moment_muB": 0.0, "change_in_the_work_function_eV": 0.05, "atoms_around_the_adatom_A": "O 0.00 0.00 0.00; Ir 1.39 0.80 -1.24; Ir -1.39 0.80 -1.24; Ir 0.00 -1.61 -1.24; Ir 0.00 3.18 -1.32; Ir 2.75 -1.59 -1.32; Ir -2.75 -1.59 -1.32; Ir 0.00 0.00 -3.51"}}, "clean_surface": {"work_function_eV": {"r²SCAN+rVV10": 5.57, "PBEsol": 5.57, "RPBE": 5.31}, "top_layer's_d_band_centre_from_the_Fermi_level_eV": {"r²SCAN+rVV10": {"Ir": -2.32}}}, "free_atom": {"moment_muB": {"r²SCAN+rVV10": 2.0, "PBEsol": 2.0, "RPBE": 2.0}}, "run_times": ["r²SCAN+rVV10 relaxation of a bulk metal in the DFT code (1 atoms): 12 s on 8 vCPUs (AMD EPYC).", "r²SCAN+rVV10 relaxation of a clean slab (64 atoms): 551 s on 16 vCPUs (AMD EPYC).", "search for sites and paths on the learned potential PET-MAD-S v1.6.0 (65 atoms): 106 s on 8 vCPUs (AMD EPYC).", "r²SCAN+rVV10 single points that steer the search in the DFT code (65 atoms): 235 s on 16 vCPUs (Intel Xeon).", "search for sites and paths on the learned potential PET-MAD-S v1.6.0, corrected to the DFT points so far, 2 runs (65 atoms): 85 to 97 s each on 8 vCPUs (Intel Xeon).", "r²SCAN+rVV10 points that settle a minimum, and its search for lower states, in the DFT code, 2 runs (65 atoms): 726 to 1,858 s each on 16 vCPUs (AMD EPYC 9755, Intel Xeon).", "r²SCAN+rVV10 points that settle a saddle, and its search for lower states, in the DFT code (65 atoms): 1,030 s on 16 vCPUs (AMD EPYC).", "r²SCAN+rVV10 single point of a clean slab, with the search for lower states, in the DFT code (64 atoms): 474 s on 16 vCPUs (AMD EPYC).", "r²SCAN+rVV10 states of a free atom in the DFT code (1 atoms): 51 s on 8 vCPUs (AMD EPYC).", "r²SCAN+rVV10 single points for the adatom's vibrations in the DFT code, 2 runs (65 atoms): 344 to 753 s each on 16 vCPUs (AMD EPYC, AMD EPYC 9755).", "PBEsol relaxation of a bulk metal in the DFT code (1 atoms): 8 s on 8 vCPUs (AMD EPYC).", "PBEsol relaxation of a clean slab, 2 runs (64 atoms): 17 to 185 s each on 16 vCPUs (AMD EPYC).", "PBEsol single point of a clean slab, with the search for lower states, in the DFT code (64 atoms): 302 s on 16 vCPUs (AMD EPYC).", "PBEsol states of a free atom in the DFT code (1 atoms): 16 s on 8 vCPUs (AMD EPYC).", "PBEsol points that settle a minimum, and its search for lower states, in the DFT code, 2 runs (65 atoms): 269 to 292 s each on 16 vCPUs (AMD EPYC).", "PBEsol points that settle a saddle, and its search for lower states, in the DFT code (65 atoms): 462 s on 16 vCPUs (Intel Xeon 6975P-C).", "RPBE relaxation of a bulk metal in the DFT code (1 atoms): 9 s on 8 vCPUs (AMD EPYC).", "RPBE relaxation of a clean slab, 2 runs (64 atoms): 16 to 190 s each on 16 vCPUs (AMD EPYC).", "RPBE single point of a clean slab, with the search for lower states, in the DFT code (64 atoms): 960 s on 16 vCPUs (Intel Xeon).", "RPBE states of a free atom in the DFT code (1 atoms): 16 s on 8 vCPUs (AMD EPYC).", "RPBE points that settle a minimum, and its search for lower states, in the DFT code, 2 runs (65 atoms): 294 to 957 s each on 16 vCPUs (Intel Xeon).", "RPBE points that settle a saddle, and its search for lower states, in the DFT code (65 atoms): 471 s on 16 vCPUs (Intel Xeon)."]}